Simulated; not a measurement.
{"film": "amorphous In–Zn oxide (In:Zn = 2:1)", "defect": "an oxygen vacancy", "method": "Plane-wave PAW DFT in VASP 6.6.1, with the potentials In_d, Ga_d_GW, Zn, O and H, at 450 eV, in a periodic amorphous cell of about 72 metal atoms, made self-consistent at the one k-point (¼, ¼, ¼). Each run begins with a rough one in PBEsol, which in a charged cell gives a BRMIX warning, as it starts from neutral atoms. Every run is a single point at a structure that r²SCAN relaxed in our DFT code, in a cell that a learned potential had quenched. A defect's structure is a minimum from a search about one site. It needn't be the lowest there, nor its charge the stable one. The cell has one defect for about 100 O, and a uniform background cancels any charge. Its O are matched to the perfect film's by the least movement, which also names any vacant site, and a distance from the defect is from the nearest of that site and its H. r²SCAN and LAK are meta-GGAs, and HSE06 is a screened hybrid. A quadrupole coupling, as NMR sees it, is C_Q = eQV_zz/h, where V_zz is the largest principal value in size of the electric field gradient at the nucleus, with the atoms at rest and no spin. η is that tensor's asymmetry, from 0 to 1, and near 1 the sign of C_Q means little. Q is 2.85783 for ²H, −25.58 for ¹⁷O, 772 for ¹¹⁵In, 107 for ⁷¹Ga and 122 for ⁶⁷Zn, in mb (Pyykkö, Mol. Phys. 116, 1328, 2018), the last good to 8%. The cores are frozen, so their polarisation is left out. The atoms described are any H, any hydroxyl's O, the nearest metal to any H on metal and, where electrons are trapped, the nearby metal or pair of metals whose spheres gain most s electrons in r²SCAN. Beside an H, those must also match the metals that hold the electrons in our DFT code. If that leaves no O or no metal, the most changed one is added, which is that within 4 Å whose 1s level the defect moves most, up or down. In, Ga and Zn count as bonded to O within 2.65, 2.35 and 2.5 Å, and to H within 2.45, 2.2 and 2.25, and H to O within 1.3.", "film's_making": "The film is modelled by 8 cubic, periodic and stoichiometric cells of 168 atoms, with no surface and no hydrogen of their own. A learned potential cooled each from a melt, at 30 K/ps from 1,900 to 700 K, at no pressure. Most compositions were cooled more slowly, but those like this one then tend to crystallise. r²SCAN relaxed the cells to zero pressure, though a cube keeps a shear stress of about 1 GPa, and aged them: it put a vacancy (neutral, and +2) or a proton at each O, or a hydride beside each metal atom, relaxed, undid that and relaxed again, and kept any form that was over 0.04 eV lower with no O–O or metal–metal bond. A wider search can still find lower ones. A sputtered or ALD film isn't made so, and its structure may differ.", "known_errors": "Against PySCF's r²SCAN with all electrons in 11 small molecules, the gradients at In, Ga and Zn were on average 10 to 12% too small with the usual potentials, and 2 to 4% with semicore ones, which free the next s and p shells. With either they were about 4% too small at O, and 3% too large at H. In four cells of amorphous InGaZnO₄, semicore potentials raised In's by 10%, Ga's by 9% and Zn's by 4%. No value here is corrected for that. In five defects' cells with the usual potentials, a cutoff of 600 eV or four k-points moved an element's in r²SCAN by under 1% on average. No larger cell was tried, and no second code has repeated a film.", "lab_check": "Against seven measured couplings of Zn, Ga and O in crystalline oxides and hydroxides, r²SCAN's median miss was 20%, which misses our bar of 15%, LAK's 20% and HSE06's 18%. r²SCAN's were 20 to 26% too small at three Ga, 43% at the one Zn, and up to 17% too large at three O. With semicore potentials, which we tried afterwards, its median miss was 18%. We found none at In or H, or in a film.", "series": "Quadrupole couplings: oxygen vacancies in amorphous In–Zn oxide (In:Zn = 2:1)", "cell": {"name": "cell 3, site 147", "atoms_with_no_defect": "In48 Zn24 O96", "side_Å": 13.03, "film's_density_g/cm³": 6.48}, "charge": "+2", "metals_about_the_vacant_site_in_the_perfect_film": "In3Zn", "atoms_within_4_Å_of_the_defect_or_described_below,_by_their_numbers_in_this_cell,_xyz_in_Å": "the vacant site: 0.00 0.00 0.00; O 88: -0.86 1.04 -0.85; In 32: -0.30 2.13 0.84; O 146: 1.82 -0.59 1.36; In 11: 0.54 -2.16 1.10; O 102: -0.35 -2.36 -0.74; In 1: 2.55 0.05 -0.56; In 22: -0.22 -1.24 -2.53; O 103: 1.55 1.59 -1.77; Zn 55: -2.58 0.28 -1.31; O 132: -1.26 -1.48 2.30; O 141: 1.91 -1.03 -2.30; O 97: 0.99 1.74 2.51; In 19: -0.43 2.07 -2.69; O 82: -2.47 -1.42 -2.19; In 47: -2.82 0.03 2.22; O 166: -3.56 0.44 0.33; O 164: -1.75 1.83 2.58; O 120: 1.32 3.55 0.51; Zn 68: -2.09 -3.10 -1.07; O 96: 3.50 1.82 0.33; In 5: 2.17 0.06 3.35; O 85: 0.08 0.39 -3.97", "about_this_form": ["The film doesn't go back once this defect is undone, so its changes include a lasting rearrangement."], "nuclei": [{"nucleus": "¹⁷O of atom 102", "is": "the most changed O within 4 Å", "neighbours_(and_how_many_O_each_metal_has)": "Zn at 1.92 Å (4 O), In at 2.05 Å (5 O), In at 2.12 Å (5 O)", "from_the_defect_Å": 2.5, "in_the_perfect_film": "Zn at 1.94 Å (4 O), In at 2.17 Å (5 O), In at 2.28 Å (5 O), In at 2.33 Å (5 O)", "moved_from_there_Å": 0.52, "in_the_perfect_film_in_r²SCAN": {"C_Q_MHz": 2.11, "η": 0.97}, "C_Q_MHz": {"r²SCAN": 4.69, "LAK": 4.27, "HSE06": 4.98}, "η": {"r²SCAN": 0.47, "LAK": 0.45, "HSE06": 0.5}}, {"nucleus": "⁶⁷Zn of atom 55", "is": "the most changed metal within 4 Å", "neighbours": "O at 1.91, 1.92, 1.93 and 2.16 Å; nearest metal Zn at 2.71 Å", "from_the_defect_Å": 2.91, "in_the_perfect_film": "O at 1.89, 1.89, 1.91 and 2.47 Å; nearest metal Zn at 3.02 Å", "moved_from_there_Å": 0.48, "in_the_perfect_film_in_r²SCAN": {"C_Q_MHz": 47.7, "η": 0.38}, "C_Q_MHz": {"r²SCAN": 26.3, "LAK": 26.8, "HSE06": 26.6}, "η": {"r²SCAN": 0.45, "LAK": 0.44, "HSE06": 0.46}}], "other_atoms_within_4_Å": {"columns": "the atom (and its neighbours), its distance from the defect in Å, C_Q in MHz in the perfect film in r²SCAN, the same here in r²SCAN, LAK and HSE06, and η here in r²SCAN", "rows": ["O 88 (In2Zn, was In3Zn) 1.60 1.47 -4.68 -4.46 -4.92 0.70", "In 32 (5 O, was 6 O) 2.31 136 -148 -147 -158 0.19", "O 146 (In3, was In4) 2.35 2.24 6.60 6.21 6.88 0.43", "In 11 (5 O) 2.48 -145 -187 -186 -198 0.22", "In 1 (5 O, was 6 O) 2.61 -136 193 192 201 0.58", "In 22 (5 O) 2.83 -240 166 165 176 0.53", "O 103 (In4) 2.84 -1.93 -2.10 -2.07 -2.17 0.75", "O 132 (In3Zn) 3.02 -1.31 -1.45 -1.28 -1.67 0.05", "O 141 (In3Zn) 3.16 -1.13 1.99 1.83 2.05 0.88", "O 97 (In3Zn) 3.21 2.22 -2.90 -2.82 -2.99 0.91", "In 19 (6 O) 3.42 -225 215 213 227 0.73", "O 82 (In2Zn2) 3.59 -3.29 -2.73 -2.52 -2.94 0.54", "In 47 (5 O) 3.59 171 162 161 172 0.94", "O 166 (In2Zn2) 3.60 2.06 -2.36 -2.20 -2.49 0.68", "O 164 (In4) 3.61 1.94 2.13 2.03 2.21 0.84", "O 120 (In3Zn) 3.82 2.29 2.50 2.34 2.64 0.41", "Zn 68 (4 O) 3.89 41.6 46.4 47.4 46.6 0.20", "O 96 (In3Zn) 3.96 2.84 3.14 2.94 3.37 0.66", "In 5 (5 O) 3.99 -144 220 216 229 0.54", "O 85 (In4) 3.99 -3.03 -3.15 -3.01 -3.31 0.69"]}, "run_times": ["r²SCAN ground state, with core levels and field gradients, in VASP, 2 runs (167 to 168 atoms): 779 to 929 s each on 16 vCPUs (AMD EPYC, Intel Xeon).", "LAK ground state, with core levels and field gradients, in VASP (167 atoms): 497 s on 16 vCPUs (Intel Xeon).", "HSE06 ground state, with core levels and field gradients, in VASP (167 atoms): 3,396 s on 16 vCPUs (AMD EPYC)."]}